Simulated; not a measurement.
{"formula": "CaCu5Ga2", "space_group": "Immm", "property": "plasma frequency and Fermi velocity", "method": {"name": "r²SCAN", "program": "The DFT code and BoltzTraP2 26.3.1", "known_error": "In our tests on 28 metals, its plasma frequencies missed the measured ones by 13% in the median and were mostly too high, most of all in the magnets Fe and FeSn, at 1.7 and 2.6 times the measured."}, "notes": ["BoltzTraP2 interpolated the bands from 1976 irreducible k-points. The sums over the Fermi surface are at 300 K, without spin–orbit coupling. The plasma frequency is Drude's, unscreened. All electrons are taken to have one mean free path λ, which isn't calculated. Correlations that make electrons heavier are left out."], "values": {"plasma_frequency_eV": 5.93, "rms_fermi_velocity_1e5_m_per_s": 7.21, "resistivity_times_mean_free_path_1e-16_ohm_m2": 10.8, "lowest_plasma_frequency_eV": 5.21, "highest_plasma_frequency_eV": 6.6, "resistivity_times_mean_free_path_along_best_axis_1e-16_ohm_m2": 9.26, "resistivity_times_mean_free_path_along_worst_axis_1e-16_ohm_m2": 14.2}, "structure": {"cell": {"a": 3.763, "b": 6.78, "c": 9.654}, "sites": [["Ca", "2a", 0, 0, 0], ["Cu", "2d", 0.5, 0, 0.5], ["Cu", "8l", 0, 0.1816, 0.3672], ["Ga", "4j", 0.5, 0, 0.2478]], "relaxed_in": "r²SCAN", "starting_structure": "a calculated one from the Alexandria database"}, "ground_state": {"method": "r²SCAN", "program": "dft", "energy_above_hull_meV_per_atom": 96, "magnetic_order": "none"}, "notes_on_the_results": {"notes": ["The plasma frequency is 6.60 eV along a, 5.89 along b and 5.21 along c, with a root mean square of 5.93. On their own k-mesh, these sums have 0.40 states per eV and atom at the Fermi level.", "The resistivity times λ is 9.26 × 10⁻¹⁶ Ω m² along a, 10.2 along b and 14.2 along c, with a harmonic mean of 10.8."]}, "run_times": {"this_property": ["r²SCAN single point with band energies (8 atoms, 384 k-points, bands at 106 k-points): 42 s on 4 vCPUs (Intel Xeon).", "r²SCAN single point with band energies, 7 runs (8 atoms, 384 k-points): from 9 s (bands at 283 k-points) to 20 s (bands at 988 k-points) on 16 vCPUs (AMD EPYC), summing to 93 s.", "BoltzTraP2, band interpolation and Boltzmann transport, 4 runs (8 atoms, 6 bands): from 11 s (106 irreducible k-points) to 34 s (1,976 irreducible k-points) on 4 vCPUs (AMD EPYC), summing to 74 s.", "Together these used 33 vCPU-minutes."]}}